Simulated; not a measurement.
{"formula": "RbKUO4", "space_group": "I4mm", "property": "band gap", "method": {"name": "HSE06, without phonons or spin–orbit coupling, but for the values that name the coupling", "program": "dft", "known_error": "In our three tests on gaps that end in an empty f level, HSE06 without spin–orbit coupling lay 0 to 1.1 eV above the measured optical gap."}, "notes": ["The change that spin–orbit coupling makes to the gap is from HSE06 made self-consistent with it.", "Coordinates of k are in the reciprocal axes of the conventional cell."], "values": {"band_gap_eV": 3.86, "gap_type": "indirect", "valence_top_at": "zone-boundary point k = (0, 0, 1)", "conduction_bottom_at": "zone-boundary point k = (0.5, 0.5, 0)", "least_direct_gap_eV": 4.02, "least_direct_gap_at": "zone-boundary point k = (0, 0, 1)", "band_gap_with_spin_orbit_eV": 3.15, "least_direct_gap_with_spin_orbit_eV": 3.62}, "structure": {"cell": {"a": 4.352, "c": 13.611}, "sites": [["Rb", "2a", 0, 0, 0], ["K", "2a", 0, 0, 0.3031], ["U", "2a", 0, 0, 0.6546], ["O", "2a", 0, 0, 0.5125], ["O", "2a", 0, 0, 0.7959], ["O", "4b", 0, 0.5, 0.1563]], "relaxed_in": "r²SCAN", "starting_structure": "a calculated one from the Alexandria database"}, "ground_state": {"method": "r²SCAN", "program": "dft", "energy_above_hull_meV_per_atom": 4, "band_gap_eV": 2.19, "band_gap_with_spin_orbit_eV": 1.64, "magnetic_order": "none"}, "run_times": {"this_property": ["HSE06 single point with band energies (7 atoms, 64 k-points, bands at 2 k-points): 5.4 min on 16 vCPUs (Intel Xeon).", "HSE06 single point (7 atoms, 32 k-points): 13 s on 16 vCPUs (Intel Xeon).", "HSE06+SOC single point (7 atoms, 32 k-points): 49 s on 16 vCPUs (Intel Xeon).", "Together these used 1.7 vCPU-hours."]}}